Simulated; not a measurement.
{"formula": "La3BiPO", "space_group": "P2_1/m", "property": "electric field gradients and quadrupole couplings", "method": {"name": "r²SCAN+rVV10", "program": "dft", "known_error": "In our tests on 74 crystals, 83 quadrupole couplings of various elements lay typically 10% from the measured ones, and within 25% four times in five, though small ones can be far off."}, "notes": ["The gradients are for atoms at rest. Vzz is the tensor's principal value of largest size. A coupling is the size of eQVzz/h, for the isotope's tabulated quadrupole moment Q (Stone, IAEA, INDC(NDS)-0833, 2021, and for Bi arXiv:2503.19488). A site's number counts its element's sites in the structure's order. The gradients are calculated with harder PAW data than usual, which can change the gradients at elements other than Bi by about a tenth.", "Spin–orbit coupling is left out, which can move the gradients at and beside Bi. In our tests it moved some heavy elements' by next to nothing, and Bi's in Bi₂Se₃ by over half."], "caution": "Some of these results are doubtful; see the notes after them.", "structure": {"cell": {"a": 9.048, "b": 4.308, "c": 9.363, "beta": 102.77}, "sites": [["La", "2e", 0.0685, 0.25, 0.337], ["La", "2e", 0.3293, 0.25, 0.9767], ["La", "2e", 0.6151, 0.25, 0.3516], ["Bi", "2e", 0.6778, 0.25, 0.7291], ["P", "2e", 0.1578, 0.25, 0.6568], ["O", "2e", 0.5863, 0.25, 0.0921]], "relaxed_in": "r²SCAN+rVV10", "starting_structure": "a calculated one from the Alexandria database"}, "values": {"sites": {"La1": {"Vzz_1e21_V_per_m2": 13.2, "asymmetry": 0.01, "isotope": "139La", "quadrupole_coupling_size_MHz": 65.7, "highest_NQR_line_MHz": 14.1}, "La2": {"Vzz_1e21_V_per_m2": 12.2, "asymmetry": 0.37, "isotope": "139La", "quadrupole_coupling_size_MHz": 61.0, "highest_NQR_line_MHz": 12.9}, "La3": {"Vzz_1e21_V_per_m2": -5.81, "asymmetry": 0.1, "isotope": "139La", "quadrupole_coupling_size_MHz": 28.9, "highest_NQR_line_MHz": 6.19}, "Bi": {"Vzz_1e21_V_per_m2": 17.5, "asymmetry": 0.07, "Vzz_axis": "at 77° to its shortest bond (to La)", "isotope": "209Bi", "quadrupole_coupling_size_MHz": 179, "highest_NQR_line_MHz": 29.8}, "P": {"Vzz_1e21_V_per_m2": 0.71, "asymmetry": 0.7}, "O": {"Vzz_1e21_V_per_m2": 0.4, "asymmetry": 0.27, "isotope": "17O", "quadrupole_coupling_size_MHz": 0.25, "highest_NQR_line_MHz": 0.074}}}, "ground_state": {"method": "r²SCAN+rVV10", "program": "dft", "energy_above_hull_meV_per_atom": 47, "magnetic_order": "none"}, "notes_on_the_results": {"notes": ["By Löwdin's projections, Bi's p orbital along the axis of Vzz holds 1.33 electrons, and the two across it 1.30 each on average. These counts move charge from anions to cations, so they compare only between sites with like neighbours, and to about 0.03 electron. In our tests an imbalance of under 0.2 electron followed the gradient poorly.", "At La1, La2, La3, P and O, a coarser mesh of k-points may change the gradient by up to a quarter, or by 0.04 × 10²¹ V/m² where it is small."]}, "run_times": {"this_property": ["r²SCAN+rVV10 single point with electric field gradients, 2 runs (12 atoms, 800 eV cutoff): 2.7 min (252 k-points) and 4.2 min (560 k-points) on 16 vCPUs (AMD EPYC).", "r²SCAN+rVV10 single point (12 atoms, 252 k-points): 23 s on 16 vCPUs (AMD EPYC).", "Together these used 2.0 vCPU-hours."]}}